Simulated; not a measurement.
{"formula": "Ca3Ag2F8", "space_group": "P2/m", "property": "dielectric response", "method": {"name": "r²SCAN perturbation theory, at 0 K", "program": "dft", "known_error": "In our tests against measurements, in r²SCAN, electronic permittivities under 5, in transition metals' compounds, were typically 10% off (4 crystals), and static ones under 20 were 4% off (85, mostly measured at room temperature)."}, "notes": ["The indices and the reflectance, at normal incidence, hold well below the gap and above the vibrations, and the polarisability is by Clausius and Mossotti's relation. A single permittivity is a mean over directions, and the single index and the reflectance follow from the mean electronic permittivity. The principal indices are listed lowest first, and the birefringence is their spread.", "Tensors have x along a and y in the plane of a and b, and a Born tensor is that of the atom at its site's listed position, with a row for each direction of the field. An element's sites are numbered in the structure's order.", "The listed frequencies are harmonic, at Γ and transverse, with each degenerate set given once. Stability away from Γ wasn't calculated.", "The remaining notes are on the crystal's structure and ground state.", "r²SCAN puts Cu's and Ag's filled d levels too high, so such a compound's gap is typically 1 to 2 eV too narrow, and can close."], "caution": "The crystal's structure or ground state is in some doubt; see the notes after the results.", "values": {"static_permittivity": 5.68, "electronic_permittivity": 2.15, "ionic_permittivity": 3.53, "refractive_index": 1.47, "principal_refractive_indices": [1.449, 1.468, 1.482], "birefringence": 0.033, "reflectance_below_the_gap": 0.036, "electronic_polarisability_Å3_per_formula_unit": 15.6, "static_permittivity_tensor": [[4.4, 0, 0.11], [0, 6.33, 0], [0.11, 0, 6.32]], "electronic_permittivity_tensor": [[2.15, 0, 0.01], [0, 2.19, 0], [0.01, 0, 2.1]], "born_charges_e": [{"site": "Ag", "mean": 1.16, "tensor": [[1.57, 0, -0.08], [0, 1.11, 0], [-0.04, 0, 0.8]]}, {"site": "Ca1", "mean": 2.35, "tensor": [[1.6, 0, -0.05], [0, 2.55, 0], [-0.21, 0, 2.91]]}, {"site": "Ca2", "mean": 2.28, "tensor": [[2.28, 0, -0.15], [0, 2.37, 0], [-0.12, 0, 2.2]]}, {"site": "F1", "mean": -1.11, "tensor": [[-1.43, 0, 0.23], [0, -1.14, 0], [0.36, 0, -0.75]]}, {"site": "F2", "mean": -1.2, "tensor": [[-1.14, 0, -0.16], [0, -1.09, 0], [-0.22, 0, -1.35]]}, {"site": "F3", "mean": -1.16, "tensor": [[-0.8, 0, 0.11], [0, -1.28, 0], [0.15, 0, -1.4]]}, {"site": "F4", "mean": -1.16, "tensor": [[-1.29, 0, 0.06], [0, -1.24, 0], [-0.02, 0, -0.95]]}], "infrared_active_frequencies_cm-1": [49, 56, 80, 130, 147, 198, 209, 210, 238, 242, 287, 297, 306, 313, 325, 329, 359, 411], "permittivity_that_each_adds": [0.38, 0.32, 0.15, 0.02, 0.16, 0.1, 0.49, 0.01, 0.06, 0.08, 0.23, 0.21, 0.32, 0.42, 0.05, 0.49, 0.04, 0.02], "other_optical_frequencies_cm-1": [34, 64, 94, 101, 131, 173, 187, 194, 238, 247, 282, 284, 307, 313, 314, 330, 396, 408], "highest_polar_longitudinal_frequency_cm-1": 454}, "structure": {"cell": {"a": 6.743, "b": 3.617, "c": 11.989, "beta": 126.42}, "sites": [["Ag", "2m", 0.2427, 0, 0.6221], ["Ca", "1a", 0, 0, 0], ["Ca", "2n", 0.2108, 0.5, 0.3151], ["F", "2m", 0.0171, 0, 0.3229], ["F", "2m", 0.313, 0, 0.2316], ["F", "2n", 0.0833, 0.5, 0.9201], ["F", "2n", 0.3637, 0.5, 0.5464]], "relaxed_in": "r²SCAN", "starting_structure": "a calculated one from the Alexandria database"}, "ground_state": {"method": "r²SCAN", "program": "dft", "energy_above_hull_meV_per_atom": 106, "magnetic_order": "none"}, "notes_on_the_results": {"notes": ["Of the 3.53 that the ions add to the mean permittivity, 0.49 comes from the vibration at 329 cm⁻¹ (kinetic energy 55% F and 45% Ca), 0.49 from that at 209 cm⁻¹ (85% F and 14% Ca) and 0.42 from that at 313 cm⁻¹ (63% F and 37% Ca). The lowest vibration that adds 0.1 or more is at 49 cm⁻¹ (35% F, 34% Ca and 32% Ag), and adds 0.38. The polar vibrations' mean frequency, weighted by what each adds and taken over inverse squares, is 104 cm⁻¹.", "The lowest optical vibration's kinetic energy is 96% Ag, and the highest one's 66% F and 32% Ca.", "The structure's symmetry forbids piezoelectricity.", "The remaining notes are on the crystal's structure and ground state.", "The crystal's relaxation moved far from the starting structure."]}, "run_times": {"this_property": ["r²SCAN DFPT Γ-point phonons, permittivity and Born charges with their ground state (13 atoms, 60 k-points, further k-points of its own for the field's response): 65 s on 16 vCPUs (Intel Xeon)."]}}